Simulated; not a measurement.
{"formula": "SnV4O12", "space_group": "C2", "property": "Seebeck coefficient against doping and temperature", "of": {"carriers": "electrons"}, "method": {"name": "Boltzmann equation at a constant relaxation time, on r²SCAN's bands with spin–orbit coupling", "program": "The DFT code and BoltzTraP2 26.3.1"}, "notes": ["BoltzTraP2 interpolated the bands from 69 k-points that symmetry leaves distinct, and misses further points near the edges by about 1 meV.", "Each mass is that of one parabolic band with as many electrons and the same conductivity or Seebeck coefficient.", "The values without an axis are for grains of all orientations side by side. In so low a symmetry the axes are the conductivity's principal ones, which are found anew at each doping and temperature.", "While one sign of carrier conducts, the coefficient depends on how the relaxation time changes with energy, and not on its length. The second set of values has scattering in proportion to the density of states, which in doped crystals missed measurements by more, nearly always falling short, and sometimes had the wrong sign.", "Doping only moves the Fermi level in the static crystal's bands, which is crude at 10²¹ per cm³. Phonon drag and polarons are left out, and whether the crystal can be so doped or so heated isn't calculated.", "The remaining notes are on the crystal's structure and ground state.", "In our tests on thirteen oxides of pentavalent V, the gap in r²SCAN was from 13% narrower than the measured one to 30% wider, and more often wider."], "caution": "Some of these results are doubtful; see the notes after them.", "structure": {"cell": {"a": 10.219, "b": 8.897, "c": 5.867, "beta": 110}, "sites": [["Sn", "2a", 0, -0.0071, 0], ["V", "4c", 0.1966, 0.3287, 0.9781], ["V", "4c", 0.209, 0.5084, 0.4951], ["O", "4c", 0.1163, -0.0001, 0.3557], ["O", "4c", 0.1297, 0.8295, 0.9466], ["O", "4c", 0.1349, 0.4262, 0.7041], ["O", "4c", 0.1332, 0.1519, 0.9425], ["O", "4c", 0.1496, 0.4215, 0.198], ["O", "4c", 0.1667, 0.6805, 0.4633]], "relaxed_in": "r²SCAN", "starting_structure": "a calculated one from the Materials Project"}, "values": {"net_doping_per_cm3": [1e+18, 1e+19, 1e+20, 1e+21], "seebeck_coefficient_microvolt_per_K": {"300 K": [-744, -546, -348, -148], "600 K": [-792, -594, -396, -196], "900 K": [-824, -626, -427, -229]}, "seebeck_coefficient_with_scattering_by_density_of_states_microvolt_per_K": {"300 K": [-718, -519, -322, -130], "600 K": [-786, -588, -390, -194], "900 K": [-822, -624, -426, -228]}, "seebeck_coefficient_by_axis_microvolt_per_K": {"best conducting": {"300 K": [-730, -532, -334, -134], "600 K": [-786, -588, -390, -194], "900 K": [-833, -635, -437, -243]}, "second": {"300 K": [-764, -566, -367, -164], "600 K": [-791, -593, -394, -190], "900 K": [-821, -622, -423, -219]}, "third": {"300 K": [-760, -562, -363, -164], "600 K": [-807, -609, -410, -206], "900 K": [-808, -609, -411, -208]}}, "conductivity_over_relaxation_time_1e18_per_ohm_m_s": {"300 K": [0.0041, 0.04, 0.4, 3.5], "600 K": [0.0026, 0.026, 0.26, 2.3], "900 K": [0.0019, 0.019, 0.19, 1.8]}, "conductivity_over_relaxation_time_by_axis_1e18_per_ohm_m_s": {"best conducting": {"300 K": [0.0068, 0.068, 0.67, 5.6], "600 K": [0.004, 0.04, 0.39, 3.5], "900 K": [0.003, 0.03, 0.29, 2.8]}, "second": {"300 K": [0.0028, 0.028, 0.28, 2.7], "600 K": [0.002, 0.02, 0.19, 1.8], "900 K": [0.0014, 0.014, 0.14, 1.3]}, "third": {"300 K": [0.0025, 0.025, 0.25, 2.3], "600 K": [0.0018, 0.018, 0.18, 1.7], "900 K": [0.0014, 0.014, 0.14, 1.3]}}, "fermi_level_above_the_conduction_band_bottom_eV": {"300 K": [-0.17, -0.11, -0.05, 0.02], "600 K": [-0.4, -0.28, -0.16, -0.03], "900 K": [-0.63, -0.45, -0.27, -0.09]}, "conductivity_mass_in_electron_masses": {"300 K": [7.0, 7.0, 7.0, 8.0], "600 K": [11, 11, 11, 12], "900 K": [15, 15, 15, 16]}, "seebeck_mass_in_electron_masses": {"300 K": [7.0, 7.0, 6.9, 6.0], "600 K": [5.1, 5.1, 5.0, 4.6], "900 K": [4.3, 4.3, 4.3, 4.1]}, "highest_power_factor_over_relaxation_time_1e10_W_per_m_K2_s": {"300 K": 8.3, "600 K": 9.0, "900 K": 9.3}, "doping_at_that_power_factor_per_cm3": {"300 K": 6e+20, "600 K": 1e+21, "900 K": 1e+21}, "seebeck_coefficient_at_that_power_factor_microvolt_per_K": {"300 K": -192, "600 K": -196, "900 K": -229}, "gap_of_these_bands_eV": 3.04}, "ground_state": {"method": "r²SCAN", "program": "dft", "energy_above_hull_meV_per_atom": 38, "magnetic_order": "none"}, "notes_on_the_results": {"notes": ["The electrons are so heavy that they may hop rather than move in bands, which the calculation assumes.", "The bands have a gap of 3.04 eV, against a gap of 3.05 eV without spin–orbit coupling.", "Within 0.3 eV of their bottom, the conduction bands have minima at a point near k = (0.8, 0, −0.18) (one valley, in one spin–orbit branch), at the zone-boundary point k = (1, 0, 0) (one valley, in one spin–orbit branch, 0.01 eV higher), at the zone-boundary point k = (1, 0, −0.5) (one valley, 0.10 eV higher), at a point near k = (0, 0.43, 0.5) (2 valleys, 0.28 eV higher) and further off at other points. Here k is in the reciprocal axes of the conventional cell. Valleys with a barrier of under 15 meV between them count as one. Where the coupling parts the spins, a valley that is named for a point may lie beside it.", "The highest power factor is sought among the dopings of 10¹⁷ to 10²¹ per cm³ that give the coefficient the carriers' own sign, and leave the Fermi level within 0.5 eV of the gap. At 600 and 900 K it is still rising at one of those limits."], "on_the_method": {"known_error": "In our only tests with gaps over 1 eV in r²SCAN, on three oxides and TiCoSb, whose gaps reach 2.2 eV, it fell short of all 14 measured coefficients, typically by a third."}}, "run_times": {"this_property": ["r²SCAN+SOC single point with band energies, 2 runs (17 atoms, 36 k-points): 37 s (bands at 52 k-points) and 45 s (bands at 57 k-points) on 16 vCPUs (AMD EPYC).", "BoltzTraP2, band interpolation and Boltzmann transport (17 atoms, 36 bands, 69 irreducible k-points): 6 s on 4 vCPUs (AMD EPYC).", "BoltzTraP2, band interpolation and search for valleys (17 atoms, 36 bands, 69 irreducible k-points): 2 s on 4 vCPUs (AMD EPYC).", "Together these used 22 vCPU-minutes."]}}